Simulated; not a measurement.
{"formula": "Rb6ScSe4", "space_group": "P6_3mc", "property": "relaxed structure and formation energy", "method": {"name": "r²SCAN+rVV10", "program": "dft"}, "notes": ["A learned potential took the relaxation's first steps, and DFT finished it. No distortion of lower symmetry was looked for, except any that an order of spins or orbitals brings, so the crystal may be unstable against one.", "The hull is built from a list of measured and predicted phases of these elements, in the same method. Most of those were relaxed by a learned potential and then loosely by DFT, which in a few left the potential's cell as it was.", "In our tests the cohesive energies of 22 transition metals missed by 0.4 eV per atom on average, and a compound carries its elements' errors in proportion.", "The states at the Fermi level are averaged over about 0.1 eV.", "A label such as Rb1 counts that element's sites, in the structure's order.", "The formation energy is relative to bcc Rb, hcp Sc (ferromagnetic in r²SCAN+rVV10, unlike the real metal; the moments lower that metal by about 40 meV per Sc atom) and trigonal Se.", "Our list of phases has no other structure of this formula, so none was compared."], "values": {"formation_energy_eV_per_atom": -1.403, "energy_above_hull_meV_per_atom": 0, "cohesive_energy_eV_per_atom": 3.22, "band_gap_eV": 0.0, "states_at_fermi_level_per_eV_per_atom": 0.14, "unenhanced_sommerfeld_coefficient_mJ_per_K2_per_mol_of_atoms": 0.34, "density_g_per_cm3": 3.44, "volume_Å3_per_atom": 38.29, "magnetic_order": "none", "dimensions_of_bonding": 3, "is_polar": true, "nearest_neighbours_Å": {"Sc–Se": 2.57, "Rb–Se": 3.48}, "neighbours": {"Rb1": "4 Se (3 at 3.51 and 1 at 3.77 Å) [RbSe₄, with angles of 70, 99, 107 and 146°]", "Rb2": "6 Se at 3.48 to 4.09 Å, 1 Sc at 3.80 Å and 2 Rb at 4.05 Å", "Sc": "4 Se (3 at 2.57 and 1 at 2.58 Å) [ScSe₄ tetrahedron]", "Se1": "1 Sc at 2.58 Å and 9 Rb (3 at 3.50, 3 at 3.77 and 3 at 4.09 Å)", "Se2": "1 Sc at 2.57 Å and 7 Rb (2 at 3.48, 3 at 3.51 and 2 at 3.67 Å)"}, "lowest_mixture_of_other_formulas": [{"formula": "Rb2Se", "space_group": "Pnma", "share_of_atoms": 0.545, "formation_energy_eV_per_atom": -1.264, "structure_is_by_analogy": true}, {"formula": "Rb3ScSe3", "space_group": "C2/m", "share_of_atoms": 0.424, "formation_energy_eV_per_atom": -1.613, "structure_is_from": "Alexandria"}, {"formula": "Sc", "share_of_atoms": 0.03}], "energy_above_that_mixture_meV_per_atom": -30}, "structure": {"cell": {"a": 10.92, "c": 8.157}, "sites": [["Rb", "6c", 0.1343, 0.8657, 0], ["Rb", "6c", 0.4706, 0.5294, 0.308], ["Sc", "2b", "1/3", "2/3", 0.7048], ["Se", "2b", "1/3", "2/3", 0.021], ["Se", "6c", 0.2048, 0.7952, 0.602]], "relaxed_in": "r²SCAN+rVV10", "before_relaxation": {"source": "a guess, made by putting other elements into another crystal's structure, and relaxing or resizing it with learned potentials", "space_group": "P6_3mc", "cell": {"a": 10.95, "c": 8.26}, "sites": [["Rb", "6c", 0.1379, 0.8621, 0], ["Rb", "6c", 0.4704, 0.5296, 0.3127], ["Sc", "2b", "1/3", "2/3", 0.7075], ["Se", "2b", "1/3", "2/3", 0.0217], ["Se", "6c", 0.203, 0.797, 0.607]]}}, "notes_on_the_results": {"notes": ["The Rb₂Se in the mixture lies 3 meV per atom below a measured form, which is in space group Fm-3m (COD 1535077).", "The relaxed crystal is itself among the listed phases, one built by analogy with a form of Rb₆PbSe₄.", "No moments survive from a start with parallel spins.", "Its Fermi level lies about 0.8 eV above a gap of about 2.3 eV, with 2 electrons between them for every 22 atoms."], "on_the_method": {"known_error": "On compounds with a large volume per atom in our tests, it missed measured formation enthalpies by 0.06 eV per atom and volumes by 1.7% on average. Its competing phases and elements may have used any of our builds. Put on one zero, their energies agreed within 0.13 meV per atom in nine of ten, but about one magnetic run in fifty ended in another state."}}, "run_times": {"relaxation_and_ground_state": ["The learned potential PET-MAD, first guess at the structure, which DFT may not use (22 atoms): 9 s on 4 vCPUs (AMD EPYC).", "r²SCAN+rVV10 single point, 4 runs (22 atoms): from 13 s (96 k-points) to 28 s (80 k-points, spin-polarised, light settings) on 16 vCPUs (Intel Xeon), summing to 82 s.", "r²SCAN+rVV10 relaxation, 3 runs (22 atoms): from 28 s (36 k-points, 6 steps) to 58 s (80 k-points, 5 steps) on 16 vCPUs (Intel Xeon), summing to 2.0 min.", "r²SCAN+rVV10 single point with band energies (22 atoms, 80 k-points, bands at 35 k-points): 38 s on 16 vCPUs (Intel Xeon).", "Together these used 64 vCPU-minutes."]}}